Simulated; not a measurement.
{"formula": "Y2Rh5Zn5", "space_group": "Pmmm", "property": "relaxed structure and formation energy", "method": {"name": "r²SCAN", "program": "dft", "known_error": "On alloys and other crystals with few anions or none in our tests, it missed measured formation enthalpies by 0.05 eV per atom and volumes by 1.5% on average. Its competing phases and elements may have used any of our builds. Put on one zero, their energies agreed within 0.13 meV per atom in nine of ten, but about one magnetic run in fifty ended in another state."}, "notes": ["A learned potential took the relaxation's first steps, and DFT finished it. No distortion of lower symmetry was looked for, except any that an order of spins or orbitals brings, so the crystal may be unstable against one.", "The hull is built from a list of measured and predicted phases of these elements, in the same method. Most of those were relaxed by a learned potential and then loosely by DFT, which in a few left the potential's cell as it was.", "In our tests the cohesive energies of 22 transition metals missed by 0.4 eV per atom on average, and a compound carries its elements' errors in proportion.", "The states at the Fermi level are averaged over about 0.1 eV.", "A label such as Y1 counts that element's sites, in the structure's order.", "The formation energy is relative to hcp Y (ferromagnetic in r²SCAN, unlike the real metal; the moments lower that metal by about 40 meV per Y atom), fcc Rh and hcp Zn.", "Our list of phases has no other structure of this formula, so none was compared."], "values": {"formation_energy_eV_per_atom": -0.568, "energy_above_hull_meV_per_atom": 38, "cohesive_energy_eV_per_atom": 4.13, "band_gap_eV": 0.0, "states_at_fermi_level_per_eV_per_atom": 0.53, "unenhanced_sommerfeld_coefficient_mJ_per_K2_per_mol_of_atoms": 1.26, "density_g_per_cm3": 8.56, "volume_Å3_per_atom": 16.47, "magnetic_order": "none", "dimensions_of_bonding": 3, "is_polar": false, "nearest_neighbours_Å": {"Rh–Zn": 2.5, "Zn–Zn": 2.51, "Y–Zn": 2.97}, "neighbours": {"Y1": "10 Zn (2 at 2.99, 4 at 3.17 and 4 at 3.40 Å) and 8 Rh at 3.24 Å", "Y2": "6 Zn (2 at 2.97 and 4 at 3.16 Å) and 12 Rh (8 at 3.37 and 4 at 3.40 Å)", "Rh1": "4 Zn at 2.50 Å, 4 Rh at 2.71 Å and 4 Y at 3.40 Å [icosahedron]", "Rh2": "5 Zn (2 at 2.50, 2 at 2.54 and 1 at 2.59 Å), 3 Rh (1 at 2.71, 1 at 2.73 and 1 at 2.80 Å) and 4 Y (2 at 3.24 and 2 at 3.37 Å) [icosahedron]", "Zn1": "4 Zn at 2.51 Å, 4 Rh at 2.59 Å and 4 Y at 3.40 Å [icosahedron]", "Zn2": "6 Rh (2 at 2.50 and 4 at 2.54 Å), 3 Y (1 at 2.99 and 2 at 3.16 Å) and 3 Zn (1 at 3.05 and 2 at 3.12 Å)", "Zn3": "4 Rh at 2.50 Å, 5 Zn (2 at 2.51, 1 at 3.10 and 2 at 3.12 Å) and 3 Y (1 at 2.97 and 2 at 3.17 Å)"}, "shortest_distances_of_other_pairs_Å": {"Y–Y": 3.95}, "lowest_mixture_of_other_formulas": [{"formula": "Rh3Zn4", "space_group": "R-3", "share_of_atoms": 0.5, "formation_energy_eV_per_atom": -0.451, "structure_is_from": "Alexandria"}, {"formula": "YRhZn", "space_group": "Pnma", "share_of_atoms": 0.286, "formation_energy_eV_per_atom": -0.753, "structure_is_from": "the Materials Project"}, {"formula": "Y2Rh3Zn", "space_group": "R-3m", "share_of_atoms": 0.214, "formation_energy_eV_per_atom": -0.77, "structure_is_by_analogy": true}], "energy_above_that_mixture_meV_per_atom": 38}, "structure": {"cell": {"a": 3.954, "b": 5.537, "c": 9.03}, "sites": [["Y", "1a", 0, 0, 0], ["Y", "1g", 0, 0.5, 0.5], ["Rh", "1d", 0.5, 0, 0.5], ["Rh", "4v", 0.5, 0.2469, 0.2409], ["Zn", "1f", 0.5, 0.5, 0], ["Zn", "2q", 0, 0, 0.331], ["Zn", "2r", 0, 0.5, 0.1716]], "relaxed_in": "r²SCAN", "before_relaxation": {"source": "a guess, made by putting other elements into a known structure and scaling its cell", "space_group": "Pmmm", "cell": {"a": 3.972, "b": 5.591, "c": 9.218}, "sites": [["Y", "1a", 0, 0, 0], ["Y", "1g", 0, 0.5, 0.5], ["Rh", "1d", 0.5, 0, 0.5], ["Rh", "4v", 0.5, 0.2477, 0.2415], ["Zn", "1f", 0.5, 0.5, 0], ["Zn", "2q", 0, 0, 0.3327], ["Zn", "2r", 0, 0.5, 0.1699]]}}, "notes_on_the_results": {"notes": ["No lower state came from starting with parallel or opposed spins."]}, "run_times": {"relaxation_and_ground_state": ["The learned potential PET-MAD, first guess at the structure, which DFT may not use (12 atoms): 7 s on 4 vCPUs (AMD EPYC).", "r²SCAN single point, 11 runs (12 atoms): from 10 s (168 k-points, light settings) to 56 s (168 k-points, spin-polarised, light settings) on 4 vCPUs (Intel Xeon), summing to 4.7 min.", "r²SCAN single point, 3 runs (24 atoms, spin-polarised, light settings): from 21 s (80 k-points) to 25 s (90 k-points) on 16 vCPUs (Intel Xeon), summing to 69 s.", "r²SCAN relaxation, 2 runs (12 atoms, 4 steps): 9 s (180 k-points) and 20 s (432 k-points) on 16 vCPUs (Intel Xeon).", "r²SCAN single point with band energies (12 atoms, 210 k-points, bands at 225 k-points): 11 s on 16 vCPUs (Intel Xeon).", "Together these used 48 vCPU-minutes."]}}